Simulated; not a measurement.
{"formula": "Ca3In2O6", "space_group": "Pmc2_1", "property": "dielectric response", "method": {"name": "r²SCAN perturbation theory, at 0 K", "program": "dft", "known_error": "In our tests against measurements, in r²SCAN, electronic permittivities of main-group and closed-shell compounds were typically 4% too high (65 crystals), and static ones under 20 were 4% off (85, mostly measured at room temperature)."}, "notes": ["The indices and the reflectance, at normal incidence, hold well below the gap and above the vibrations, and the polarisability is by Clausius and Mossotti's relation. A single permittivity is a mean over directions, and the single index and the reflectance follow from the mean electronic permittivity. The principal indices are listed lowest first, and the birefringence is their spread.", "Tensors have x along a and y in the plane of a and b, and a Born tensor is that of the atom at its site's listed position, with a row for each direction of the field. An element's sites are numbered in the structure's order.", "The listed frequencies are harmonic, at Γ and transverse, with each degenerate set given once. Stability away from Γ wasn't calculated.", "The static permittivity is for a cell that keeps its shape, so it leaves out any part from a piezoelectric strain.", "The remaining notes are on the crystal's structure and ground state.", "The gap in r²SCAN is typically 20 to 30% too narrow, by our tests."], "structure": {"cell": {"a": 3.22, "b": 10.916, "c": 16.593}, "sites": [["Ca", "2a", 0, 0.1092, 0.0013], ["Ca", "2a", 0, 0.1312, 0.3954], ["Ca", "2a", 0, 0.3714, 0.6928], ["Ca", "2b", 0.5, 0.1533, 0.1881], ["Ca", "2b", 0.5, 0.3405, 0.903], ["Ca", "2b", 0.5, 0.3868, 0.5], ["In", "2a", 0, 0.0972, 0.7735], ["In", "2a", 0, 0.3824, 0.088], ["In", "2a", 0, 0.4002, 0.3122], ["In", "2b", 0.5, 0.1261, 0.5937], ["O", "2a", 0, 0.0018, 0.1404], ["O", "2a", 0, 0.1995, 0.8792], ["O", "2a", 0, 0.2543, 0.5589], ["O", "2a", 0, 0.2952, 0.2063], ["O", "2a", 0, 0.4684, 0.9656], ["O", "2b", 0.5, 0.0396, 0.4799], ["O", "2b", 0.5, 0.033, 0.3018], ["O", "2b", 0.5, 0.2075, 0.7137], ["O", "2b", 0.5, 0.25, 0.0509], ["O", "2b", 0.5, 0.2954, 0.3728], ["O", "2b", 0.5, 0.4691, 0.7919], ["O", "2b", 0.5, 0.4896, 0.6198]], "relaxed_in": "r²SCAN", "starting_structure": "a calculated one from the Materials Project"}, "values": {"static_permittivity": 15.3, "electronic_permittivity": 3.9, "ionic_permittivity": 11.4, "refractive_index": 1.98, "principal_refractive_indices": [1.958, 1.961, 2.007], "birefringence": 0.049, "reflectance_below_the_gap": 0.107, "electronic_polarisability_Å3_per_formula_unit": 17.1, "static_permittivity_tensor": [[13.8, 0, 0], [0, 13.0, 0], [0, 0, 19.0]], "electronic_permittivity_tensor": [[4.03, 0, 0], [0, 3.84, 0], [0, 0, 3.83]], "born_charges_e": [{"site": "Ca1", "mean": 2.43, "tensor": [[2.32, 0, 0], [0, 2.63, -0.04], [0, -0.22, 2.33]]}, {"site": "Ca2", "mean": 2.52, "tensor": [[2.62, 0, 0], [0, 2.43, 0.01], [0, -0.15, 2.52]]}, {"site": "Ca3", "mean": 2.51, "tensor": [[2.51, 0, 0], [0, 2.69, 0.05], [0, -0.02, 2.33]]}, {"site": "Ca4", "mean": 2.39, "tensor": [[2.27, 0, 0], [0, 2.88, -0.17], [0, -0.02, 2.01]]}, {"site": "Ca5", "mean": 2.33, "tensor": [[2.3, 0, 0], [0, 2.5, 0.06], [0, 0.29, 2.18]]}, {"site": "Ca6", "mean": 2.34, "tensor": [[2.27, 0, 0], [0, 2.47, -0.11], [0, -0.05, 2.29]]}, {"site": "In1", "mean": 3.16, "tensor": [[3.53, 0, 0], [0, 2.73, 0.16], [0, 0.13, 3.22]]}, {"site": "In2", "mean": 3.21, "tensor": [[3.5, 0, 0], [0, 2.92, -0.21], [0, -0.32, 3.2]]}, {"site": "In3", "mean": 3.15, "tensor": [[3.61, 0, 0], [0, 2.72, 0.21], [0, 0.3, 3.13]]}, {"site": "In4", "mean": 3.1, "tensor": [[3.44, 0, 0], [0, 2.84, -0.02], [0, 0.02, 3.03]]}, {"site": "O1", "mean": -2.31, "tensor": [[-2.4, 0, 0], [0, -2.33, -0.06], [0, -0.04, -2.19]]}, {"site": "O2", "mean": -2.24, "tensor": [[-1.93, 0, 0], [0, -2.23, -0.27], [0, -0.31, -2.57]]}, {"site": "O3", "mean": -2.28, "tensor": [[-2.51, 0, 0], [0, -2.39, 0.3], [0, 0.25, -1.93]]}, {"site": "O4", "mean": -2.21, "tensor": [[-1.88, 0, 0], [0, -2.21, -0.13], [0, -0.19, -2.53]]}, {"site": "O5", "mean": -2.3, "tensor": [[-2.21, 0, 0], [0, -2.26, 0.07], [0, 0.08, -2.43]]}, {"site": "O6", "mean": -2.25, "tensor": [[-2.31, 0, 0], [0, -2.16, -0.01], [0, 0.05, -2.27]]}, {"site": "O7", "mean": -2.26, "tensor": [[-2.55, 0, 0], [0, -2.18, -0.14], [0, -0.19, -2.05]]}, {"site": "O8", "mean": -2.24, "tensor": [[-2.42, 0, 0], [0, -2.17, 0.14], [0, 0.13, -2.13]]}, {"site": "O9", "mean": -2.33, "tensor": [[-2.52, 0, 0], [0, -2.43, -0.15], [0, -0.1, -2.04]]}, {"site": "O10", "mean": -2.28, "tensor": [[-2.54, 0, 0], [0, -2.19, 0.2], [0, 0.19, -2.13]]}, {"site": "O11", "mean": -2.19, "tensor": [[-2.5, 0, 0], [0, -2.09, -0.03], [0, -0.14, -1.97]]}, {"site": "O12", "mean": -2.26, "tensor": [[-2.58, 0, 0], [0, -2.19, 0.13], [0, 0.24, -1.99]]}], "infrared_active_frequencies_cm-1": [57, 66, 73, 76, 85, 88, 98, 101, 108, 113, 114, 118, 120, 125, 128, 128, 131, 134, 137, 140, 144, 145, 159, 162, 163, 166, 172, 172, 175, 181, 208, 208, 213, 214, 225, 230, 233, 238, 242, 245, 253, 256, 260, 263, 267, 281, 282, 292, 295, 299, 304, 306, 307, 310, 312, 320, 324, 330, 332, 333, 337, 338, 342, 343, 345, 349, 349, 352, 353, 356, 358, 361, 371, 374, 377, 380, 381, 385, 390, 393, 399, 399, 421, 432, 434, 437, 445, 452, 467, 482, 494, 495, 498, 504, 513, 520, 531, 533, 541, 541, 542, 554, 559, 588, 592, 600, 619], "permittivity_that_each_adds": [1.52, 0.03, 0.06, 0.0, 0.02, 0.0, 0.17, 0.05, 0.0, 0.03, 0.02, 0.01, 0.0, 0.01, 0.0, 0.02, 0.05, 0.01, 0.0, 0.12, 0.01, 0.04, 0.01, 0.58, 0.0, 0.28, 0.0, 0.07, 0.0, 0.0, 0.0, 0.06, 0.05, 0.03, 0.19, 0.01, 0.01, 0.55, 0.12, 0.03, 0.05, 0.09, 0.06, 0.83, 0.18, 0.06, 0.02, 0.09, 0.21, 0.04, 0.88, 0.01, 0.02, 0.02, 0.03, 0.35, 0.88, 0.19, 0.13, 0.1, 0.06, 0.48, 0.09, 0.4, 0.18, 0.14, 0.57, 0.0, 0.07, 0.06, 0.28, 0.01, 0.08, 0.12, 0.0, 0.0, 0.0, 0.01, 0.02, 0.01, 0.06, 0.02, 0.0, 0.0, 0.01, 0.05, 0.07, 0.05, 0.0, 0.01, 0.0, 0.0, 0.0, 0.0, 0.0, 0.0, 0.0, 0.0, 0.0, 0.0, 0.0, 0.01, 0.0, 0.0, 0.01, 0.02, 0.0], "other_optical_frequencies_cm-1": [43, 59, 80, 100, 120, 128, 141, 143, 161, 172, 246, 282, 304, 318, 326, 332, 339, 346, 351, 364, 376, 389], "highest_polar_longitudinal_frequency_cm-1": 621}, "ground_state": {"method": "r²SCAN", "program": "dft", "energy_above_hull_meV_per_atom": 30, "magnetic_order": "none"}, "notes_on_the_results": {"notes": ["Of the 11.4 that the ions add to the mean permittivity, 1.52 comes from the vibration at 57 cm⁻¹ (kinetic energy 52% In, 25% O and 23% Ca). The polar vibrations' mean frequency, weighted by what each adds and taken over inverse squares, is 131 cm⁻¹.", "The lowest optical vibration's kinetic energy is 62% In, 20% Ca and 18% O, and the highest one's 89% O."]}, "run_times": {"this_property": ["r²SCAN DFPT Γ-point phonons, permittivity and Born charges with their ground state (44 atoms, 28 k-points, further k-points of its own for the field's response): 5.3 min on 16 vCPUs (AMD EPYC)."]}}